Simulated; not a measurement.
{"formula": "Sr3P6O6N8", "space_group": "P-3", "property": "effective masses", "method": {"name": "r²SCAN without spin–orbit coupling or phonons, as the bare bands' conductivity masses, averaged over each edge's carriers at 300 K", "program": "The DFT code and BoltzTraP2 26.3.1", "known_error": "In our tests against HSE06 with spin–orbit coupling, r²SCAN's mean masses were 8% off for the electrons of 12 semiconductors and 13% off for the holes of nine, which were mostly too light."}, "notes": ["A carrier's mass is the harmonic mean over directions.", "The distance to the next band is the least at one k-point, among the states within 0.1 eV of the edge.", "Values are capped at 50 mₑ. A heavier mass is only rough, and the interpolation's noise can make it far too light.", "The remaining notes are on the crystal's structure and ground state.", "The gap in r²SCAN is typically 20 to 30% too narrow, by our tests."], "values": {"electron_mass_mₑ": 0.76, "electron_masses_by_direction_mₑ": {"in the ab plane": 0.83, "along c": 0.66}, "electron_density_of_states_mass_mₑ": 0.72, "effective_density_of_conduction_states_at_300_K_per_cm3": 1.5e+19, "conduction_bottom_at": "Γ", "distance_to_the_next_conduction_band_eV": 0.59, "hole_mass_mₑ": 1.5, "hole_masses_by_direction_mₑ": {"in the ab plane": 0.98, "along c": "over 50"}, "hole_density_of_states_mass_mₑ": 3.3, "effective_density_of_valence_states_at_300_K_per_cm3": 1.5e+20, "valence_top_at": "A", "distance_to_the_next_valence_band_eV": 0.79}, "structure": {"cell": {"a": 7.312, "c": 6.032}, "sites": [["Sr", "1a", 0, 0, 0], ["Sr", "2d", "1/3", "2/3", 0.1158], ["P", "6g", 0.1761, 0.3982, 0.6104], ["O", "6g", 0.074, 0.3641, 0.8387], ["N", "2d", "1/3", "2/3", 0.58], ["N", "6g", 0.0276, 0.3303, 0.3942]], "relaxed_in": "r²SCAN", "starting_structure": "a measured one from the Crystallography Open Database"}, "ground_state": {"method": "r²SCAN", "program": "dft", "energy_above_hull_meV_per_atom": 0, "magnetic_order": "none"}, "notes_on_the_results": {"notes": ["The valence band comes within 0.02 eV of its top at Γ too.", "Holes, whose edge lies at A: 0.98 mₑ in the ab plane and 380 along c, with a harmonic mean of 1.47. Their band comes within 0.02 eV of that edge at Γ, where the gap counts as direct. Their density-of-states mass, with all bands and valleys, is 3.27 mₑ. At the edge's own wavevector, the next band lies 0.95 eV lower. Among the states within 0.1 eV of the edge, that vertical distance falls to about 0.79 eV."]}, "run_times": {"this_property": ["r²SCAN single point with band energies, 5 runs (23 atoms, 4×4×4 k-mesh): from 6 s (bands at 44 k-points) to 30 s (bands at 214 k-points) on 16 vCPUs, summing to 91 s.", "r²SCAN single point with band energies (23 atoms, 4×4×4 k-mesh, bands at 1 k-point): 11 s on 4 vCPUs (AMD EPYC).", "BoltzTraP2, band interpolation and Boltzmann transport (23 atoms, 2 bands, 425 irreducible k-points): 3 s on 4 vCPUs (Intel Xeon).", "Together these used 25 vCPU-minutes."]}}